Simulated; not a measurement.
{"formula": "Ba3Mg2", "space_group": "P-3m1", "property": "magnetic ground state among collinear orders", "method": {"name": "r²SCAN", "program": "dft", "known_error": "On metals with no moment on V to Ni or in an f shell in our tests, it told rightly whether a magnet has a net moment or is an antiferromagnet in 4 of 7, gave moments to 7 of 18 that have no magnetic order, and made weak magnets' moments several times too large. Its competing phases and elements may have used any of our builds. Put on one zero, their energies agreed within 0.13 meV per atom in nine of ten, but about one magnetic run in fifty ended in another state."}, "notes": ["The moments are spins alone, and a site's is that within a sphere whose radius is about 0.4 of its atom's shortest bond.", "A label such as Ba2 counts that element's sites, in the structure's order.", "The polarisation is averaged over about 0.1 eV."], "caution": "Some of these results are doubtful; see the notes after them.", "values": {"magnetic_order": "ferromagnetic", "kind_of_order_is_decided_in_this_method": false, "net_moment_μB_per_formula_unit": 0.57, "magnetisation_T": 0.027, "site_moments_μB": {"Ba2": 0.04}, "spin_polarisation_at_fermi_level_percent": 11, "list_of_orders": [{"order": "parallel spins", "energy_meV_per_magnetic_atom": 0}, {"order": "no moments", "energy_meV_per_magnetic_atom": 10.0}]}, "structure": {"cell": {"a": 6.134, "c": 7.592}, "sites": [["Ba", "1a", 0, 0, 0], ["Ba", "2d", "1/3", "2/3", 0.3424], ["Mg", "2d", "1/3", "2/3", 0.8671]], "relaxed_in": "r²SCAN", "starting_structure": "a calculated one from the Alexandria database"}, "ground_state": {"method": "r²SCAN", "program": "dft", "energy_above_hull_meV_per_atom": 79}, "notes_on_the_results": {"notes": ["By their coarse meshes of k-points, the list's energies can be several meV off.", "Another structure of this formula, one from Alexandria in space group P4/mmm, lies 58 meV per atom below the crystal.", "The magnetic order is undecided, since a rougher run with opposed spins, which are slight within the atomic spheres, ended near or below parallel spins and wasn't followed up. The values are for the lowest of the other states. DFT often gives a metal weak moments that the real one lacks, so this one's may not be real.", "No state is clearly lower than this one, of those found from seven collinear starts. The list's distances and energies, per Ba, are from rougher runs with fewer k-points, on the structure relaxed from parallel spins. With the two compared states relaxed and with the full k-points, the best other state lies 10.3 meV per Ba higher. Most of the moment lies outside the spheres of the atoms that count as magnetic, so these energies aren't couplings between those atoms' spins. One rougher run, whose opposed spins are slight within the atomic spheres, ended 3.7 meV per Ba above parallel spins, and isn't counted among the other states. So parallel spins may lead by less or not at all."]}}